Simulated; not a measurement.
{"formula": "TaVO5", "space_group": "P2_1/c", "property": "point defect", "of": {"defect": "Ta on V's site", "site": ["V", "4e", 0.3457, 0.2424, 0.9076]}, "method": {"name": "HSE06 supercell at one k-point, with the atoms held where r²SCAN left them after a search in PBEsol, and corrected for its size", "program": "VASP 6.6.1, with our DFT code for the band gap and the permittivities, and pydefect 0.10.1 for the correction", "known_error": "This sort of defect wasn't checked systematically, but donors' levels deeper than 0.1 eV were 0.3 eV from measured ones on average, and anion vacancies' 0.5 eV."}, "notes": ["Where Ta has a partly filled d or f shell, its levels are less sure, since its structures and spins come from semilocal functionals, and a hybrid too can misplace such a shell.", "An electron that might trap itself beside it wasn't sought. Only the nearest neighbours are listed, so longer bonds may be left out.", "In such a compound of Ta and V, HSE06's gap may be too wide as well as too narrow, and the levels' depths err with it.", "The remaining notes are on the crystal's structure and ground state.", "In our tests on thirteen oxides of pentavalent V, the gap in r²SCAN was from 13% narrower than the measured one to 30% wider, and more often wider."], "caution": "Some of these results are doubtful; see the notes after them.", "values": {"host_band_gap_eV": 3.6, "stable_charges": null, "transition_levels": [{"charges": "+1/0", "above_valence_band_eV": null, "below_conduction_band_eV": null}]}, "structure": {"cell": {"a": 13.778, "b": 5.53, "c": 13.901, "beta": 120.34}, "sites": [["Ta", "4e", 0.0587, 0.2472, 0.3578], ["Ta", "4e", 0.4413, 0.7486, 0.7991], ["V", "4e", 0.1544, 0.7406, 0.562], ["V", "4e", 0.3457, 0.2424, 0.9076], ["O", "4e", 0.0054, 0.5197, 0.2604], ["O", "4e", 0.0768, 0.7452, 0.1268], ["O", "4e", 0.1194, 0.5251, 0.9724], ["O", "4e", 0.128, 0.0237, 0.9925], ["O", "4e", 0.2045, 0.248, 0.3654], ["O", "4e", 0.2953, 0.7425, 0.1611], ["O", "4e", 0.3749, 0.522, 0.3669], ["O", "4e", 0.378, 0.0234, 0.3509], ["O", "4e", 0.423, 0.2371, 0.5499], ["O", "4e", 0.4971, 0.0192, 0.757]], "relaxed_in": "r²SCAN", "starting_structure": "a calculated one from the Materials Project"}, "ground_state": {"method": "r²SCAN", "program": "our DFT code", "energy_above_hull_meV_per_atom": 0, "magnetic_order": "none"}, "notes_on_the_results": {"notes": ["Charges from +2 to −2 were calculated, in a supercell of 112 atoms whose images lie 11.1 Å apart. There, at one mean-value k-point, away from Γ, VASP relaxed 18 defect structures with PBEsol, and then, with r²SCAN, the best at each charge that the defect held. A relaxation stops, often at its first step in the second functional, once it is predicted to gain under 4 meV more in the first or 8 meV in the second, and that gain is counted. One that runs out of steps may have up to 50 meV left. The size correction (after Kumagai and Oba) uses a static permittivity of 25 to 44 by axis. Of two sites it is on the one that is lowest at a charge of 0, by 0.00 eV in PBEsol. Its other charges were started only there, and on another site its levels may differ.", "VASP then ran HSE06 on three of the defect's structures and on the perfect cell, with the atoms held. Those are the states that were stable in r²SCAN or might become so, with any other spin that lay lowest in PBEsol but that neither of the two could hold, and the hybrid hasn't tested any other charge. The valence-band top is the perfect cell's highest level, moved by r²SCAN's step from its k-point to the true top, and the gap of 3.6 eV is HSE06's by our DFT code. These values leave out spin–orbit coupling, which hardly changes the ground state's gap.", "The study in r²SCAN has these doubts. A hole traps itself beside it by 0.57 eV, and in the perfect crystal by 0.56 eV, so the defect hardly binds it, and the energy and levels at a charge of +1 aren't counted. The hybrid ran only on its structures, so a level beside a charge of +1 isn't settled here either.", "As the Fermi level rises through the gap, the defect's charge seems to go from +1 to 0. (+1/0) isn't settled, and came out 0.58 eV above the valence-band top and 3.03 eV below the conduction-band bottom. No negative state was found to be stable in the gap.", "Counting from the valence-band top, the study from r²SCAN's energies, in the same gap, has (+1/0) at 0.57 eV. That study's energy at a charge of +1 isn't plain r²SCAN's, whose self-interaction tends to spread a carrier. The trapped hole's energy is taken from its orbital, as calculated in the same structure without that carrier. Not all of that study's levels are settled.", "At a charge of 0, it has 4 O at 1.84 Å, where V had 4 O at 1.69 to 1.72 Å. At a charge of +1, with one unpaired electron and 63% of the atoms' spin on one O, it has 4 O at 1.84 Å, where V had 4 O at 1.69 to 1.72 Å.", "At a charge of +1, HSE06 leaves a force of 1.0 eV/Å, net of any in the perfect cell, on an atom, so that state might gain up to some tenths of an eV by relaxing. With self-interaction taken out, the study in r²SCAN traps a hole 0.57 eV from the valence-band top, at a charge of +1. Methods can differ by half an eV or more on such a carrier, even on one structure."]}, "run_times": {"this_property": ["Our DFT code, HSE06 single point (56 atoms, 8 k-points): 3.6 min on 32 vCPUs (AMD EPYC).", "Our DFT code, r²SCAN single point with band energies (56 atoms, 30 k-points, bands at 4 k-points): 22 s on 16 vCPUs (AMD EPYC).", "Our DFT code, r²SCAN DFPT Γ-point phonons, permittivity and Born charges with their ground state (56 atoms, 16 k-points, further k-points of its own for the field's response): 8.1 min on 16 vCPUs (AMD EPYC).", "pydefect, finite-size charge corrections, 22 runs: 2 to 9 s each on 4 vCPUs, summing to 61 s.", "Its runs, timed or not, include those on the perfect crystal, and the semilocal search for the defect's structures."]}}